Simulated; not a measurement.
{"formula": "C15H13NO7S", "space_group": "P-1", "property": "Bader charges", "method": {"name": "r²SCAN+rVV10, with Bader's analysis of the density", "program": "our DFT code", "known_error": "In our tests on over 100 crystals, our DFT code's and VASP's mean charges of an element differed by 0.01 e in the median, and by about 0.3 e at most, in perchlorates, where our DFT code's match a calculation with all the electrons."}, "notes": ["Sites are numbered by element in the order of the structure's list, and are given only where an element's atoms differ by 0.05 e or more.", "A Bader charge is not an oxidation state: in a salt it's usually smaller, and in an alloy it also counts how the atoms share the space.", "Our own script averages the atoms' charges, and gives any maximum of the density on a bond between two like atoms of a non-metal or metalloid to those atoms.", "The remaining notes are on the crystal's structure and ground state.", "In a crystal of molecules, the gap in r²SCAN+rVV10 was typically 35 to 45% narrower than by G₀W₀ in our tests."], "caution": "The crystal's structure or ground state is in some doubt; see the notes after the results.", "values": {"mean_charges_e": {"C": 0.18, "H": 0.08, "O": -1.03, "N": 0.37, "S": 3.15}, "charges_of_unlike_sites_e": {"C1": -0.01, "C2": 0.0, "C3": -0.21, "C4": -0.02, "C5": -0.01, "C6": 0.0, "C7": 1.03, "C8": 0.52, "C9": 0.71, "C10": 0.0, "C11": 0.42, "C12": 0.25, "C13": 0.01, "C14": -0.02, "C15": 0.02, "H1": 0.1, "H2": 0.05, "H3": 0.11, "H4": 0.09, "H5": 0.1, "H6": 0.07, "H7": 0.04, "H8": 0.06, "H9": 0.04, "H10": 0.11, "H11": 0.14, "H12": 0.07, "H13": 0.05, "O1": -1.22, "O2": -1.15, "O3": -0.49, "O4": -1.18, "O5": -1.35, "O6": -1.37, "O7": -0.46}, "mean_basin_volumes_Å3": {"C": 9.7, "H": 6.3, "O": 16.1, "N": 7.1, "S": 5.8}}, "structure": {"cell": {"a": 8.338, "b": 9.175, "c": 10.134, "alpha": 83.66, "beta": 83.68, "gamma": 69.27}, "sites": [["C", "2i", 0.0438, 0.1942, 0.0614], ["C", "2i", 0.0463, 0.6216, 0.7669], ["C", "2i", 0.0623, 0.7441, 0.8275], ["C", "2i", 0.0796, 0.4389, 0.1811], ["C", "2i", 0.17, 0.2557, 0.0119], ["C", "2i", 0.1909, 0.3777, 0.0714], ["C", "2i", 0.2082, 0.204, 0.6391], ["C", "2i", 0.2063, 0.9747, 0.5285], ["C", "2i", 0.2448, 0.8814, 0.4205], ["C", "2i", 0.2511, 0.1078, 0.524], ["C", "2i", 0.3303, 0.609, 0.3936], ["C", "2i", 0.3209, 0.9353, 0.3042], ["C", "2i", 0.3384, 0.1502, 0.4089], ["C", "2i", 0.331, 0.4401, 0.0205], ["C", "2i", 0.3729, 0.0647, 0.2992], ["H", "2i", 0.0274, 0.1011, 0.0138], ["H", "2i", 0.0902, 0.5372, 0.2252], ["H", "2i", 0.133, 0.5727, 0.6828], ["H", "2i", 0.1151, 0.1816, 0.7175], ["H", "2i", 0.2539, 0.2081, 0.926], ["H", "2i", 0.3231, 0.5173, 0.4696], ["H", "2i", 0.2994, 0.5602, 0.0458], ["H", "2i", 0.3014, 0.5851, 0.2979], ["H", "2i", 0.3568, 0.4354, 0.9129], ["H", "2i", 0.3759, 0.252, 0.4064], ["H", "2i", 0.4357, 0.0971, 0.2073], ["H", "2i", 0.4584, 0.6173, 0.3853], ["H", "2i", 0.4506, 0.3686, 0.0651], ["O", "2i", 0.1144, 0.9337, 0.6389], ["O", "2i", 0.2035, 0.7519, 0.4382], ["O", "2i", 0.2267, 0.8095, 0.1615], ["O", "2i", 0.2705, 0.3039, 0.6477], ["O", "2i", 0.246, 0.9198, 0.8491], ["O", "2i", 0.3669, 0.7019, 0.7021], ["O", "2i", 0.4481, 0.8776, 0.0946], ["N", "2i", 0.3352, 0.8668, 0.1783], ["S", "2i", 0.2203, 0.8196, 0.7609]], "relaxed_in": "r²SCAN+rVV10", "starting_structure": "a measured one from the Crystallography Open Database"}, "ground_state": {"method": "r²SCAN+rVV10", "program": "our DFT code", "energy_above_hull_meV_per_atom": 371, "magnetic_order": "none"}, "notes_on_the_results": {"notes": ["The remaining notes are on the crystal's structure and ground state.", "The crystal's relaxation moved far from the starting structure.", "Its volume ends 9% smaller than in the measured structure from which it began. The calculation leaves out thermal and zero-point expansion."]}, "run_times": {"this_property": ["Our DFT code, r²SCAN+rVV10 single point with Bader charges (74 atoms, 60 k-points): 86 s on 16 vCPUs (Intel Xeon)."]}}